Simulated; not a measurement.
{"formula": "Cs4OsO4", "space_group": "I4/m", "property": "magnetic ground state among collinear orders", "method": {"name": "r²SCAN", "program": "dft", "known_error": "On insulators without a U in our tests, it told rightly whether a magnet has a net moment or is an antiferromagnet in 124 of 135, missed measured ordered moments by 0.4 μB on average, and gave an order to 9 of 22 that really have none. Its competing phases and elements may have used any of our builds. Put on one zero, their energies agreed within 0.13 meV per atom in nine of ten, but about one magnetic run in fifty ended in another state."}, "notes": ["The moments are spins alone, and a site's is that within a sphere whose radius is about 0.4 of its atom's shortest bond. That holds only a third to three quarters of a 4d or 5d ion's spin.", "The values with spin–orbit coupling rest on a further run, with no atom moved and the spins started along c. All the others leave it out.", "With spin–orbit coupling a gap in r²SCAN is usually too narrow, so it needn't be nearer the real one than the gap without.", "The magnetic orders were compared without spin–orbit coupling, which is strong on Os, and can change which is lowest."], "caution": "Some of these results are doubtful; see the notes after them.", "values": {"magnetic_order": "antiferromagnetic", "kind_of_order_is_decided_in_this_method": true, "net_moment_μB_per_formula_unit": 0.0, "site_moments_μB": {"Os": [0.82, -0.82], "O": [0.14, -0.14]}, "with_spin_orbit": {"sizes_of_spin_moments_μB": {"Os": 0.79}}, "without_it_on_the_same_k_points": {"sizes_of_spin_moments_μB": {"Os": 0.82}}, "list_of_orders": [{"order": "the ground state's order (spins opposed in all of the Os–Os pairs at 5.96 Å and half at 6.80 Å)", "energy_meV_per_magnetic_atom": -7.3}, {"order": "spins opposed in none of the Os–Os pairs at 5.96 Å and all at 6.80 Å", "energy_meV_per_magnetic_atom": -0.7}, {"order": "spins opposed in none of the Os–Os pairs at 5.96 Å and half at 6.80 Å", "energy_meV_per_magnetic_atom": -0.4}, {"order": "parallel spins", "energy_meV_per_magnetic_atom": 0}]}, "structure": {"cell": {"a": 8.636, "c": 5.962}, "sites": [["Cs", "8h", 0.2047, 0.3941, 0], ["Os", "2a", 0, 0, 0], ["O", "8h", 0.0659, 0.7901, 0]], "relaxed_in": "r²SCAN", "starting_structure": "a calculated one from the Open Quantum Materials Database"}, "ground_state": {"method": "r²SCAN", "program": "dft", "energy_above_hull_meV_per_atom": 0}, "notes_on_the_results": {"notes": ["By their coarse meshes of k-points, the list's energies can be several meV off.", "Spins are opposed in all of the Os–Os pairs at 5.96 Å and in half at 6.80 Å. The spins form alternating (101) layers, 4.9 Å apart.", "This is the lowest state found from five collinear starts. The list's distances and energies, per Os, are from rougher runs with fewer k-points, on the structure relaxed from parallel spins. With the full k-points, and relaxed only where that promised a gain, this state lies 7.3 meV per Os below parallel spins. Relaxing this order promised next to no gain, so its structure is the one to which the parallel start relaxed. The list leaves out the state without moments, which lies at +732.", "Without a U, the gap in r²SCAN of a compound with moments on an open d shell can be several times too narrow."]}}